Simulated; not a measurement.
{"step": "Si–H + H on an anion → bare Si + H₂, in a cell of charge +1", "site": "a dangling bond on Si, backed by two Si and one Ge", "place": "0.8 Å into the Si₀.₅Ge₀.₅ from interface 2, strained Si₀.₅Ge₀.₅(001) under SiO₂", "stack": "SiO₂ on strained Si₀.₅Ge₀.₅(001)", "series": ["H that takes the H off one passivated site (at H110, a dangling bond on Si, backed by two Si and one Ge) in a stack of SiO₂ on strained Si₀.₅Ge₀.₅(001), by that H", "the step X–H + H on an anion → bare X + H₂, in a cell of charge +1 (X is the site's own atom), at the dangling bonds in a stack of SiO₂ on strained Si₀.₅Ge₀.₅(001)", "X–H + H on an anion → bare X + H₂, in a cell of charge +1 (X is the site's own atom), at the dangling bond that H110 leaves in a stack of SiO₂ on Si(001) (model 3), and in stacks of the same bonding, by the channel's share of Ge"], "model": "The clean cell has 208 atoms and is 10.9 × 10.9 Å in the plane. It repeats 18 Å of Si₀.₅Ge₀.₅ and 12 Å of amorphous SiO₂, with no vacuum. In the plane the Si₀.₅Ge₀.₅ has r²SCAN's lattice constant of Si (a = 5.444 Å). The alloy is ordered, but its atoms that bond to the film's anions are all Si, and so are those that bear H. Its band edges are those of a 16-atom cell, which in r²SCAN lay within 0.06 eV (about 10% of the gap) of the mean of six random 64-atom ones. The film is one small, fully bonded network of about 2.2 g/cm³, which stands in for the glass. The channel's atoms with one, two and three bonds to O number 2, 5 and 2 at interface 1, and 2, 5 and 0 at interface 2. The cell has the bonds of a model of SiO₂ on Si(001). That is one of 48 networks that were annealed by switching bonds under a model of springs, with six H atoms on chosen sorts of site. The learned potential PET-MAD relaxed the lowest, and r²SCAN chose among eight for a low energy, a clean gap, a small field in the channel and a usual density. The cell was aged until 47 anneals and pushes with PET-MAD proposed nothing that r²SCAN put 0.01 eV lower. r²SCAN then relaxed its atoms and its period. A real interface has many local structures, and this is only one. The disorder of so small a cell leaves a built-in field of about 0.5 V/nm in the film, in HSE06, which shifts its levels with depth.", "method": "Plane-wave PAW DFT in our DFT code, with waves that fade out about a cutoff of 510 eV and end at 561, the one k-point (¼, ¼, ¼) and 0.01 eV of Gaussian smearing. A model of springs sketched routes for this step, with its possible partners and the sides from which they meet. A learned potential followed those, and proposed 4 routes. The meta-GGA r²SCAN took a single point at each one's top, and relaxed the ends of each, with all atoms free in a fixed lattice. It ran a climbing-image nudged elastic band of five inner images on 2 of them, and the one with about the lowest top is given, with a preference for the named bonds and for low ends. The screened hybrid HSE06 then relaxed that route's ends and band again. The values in the double range-separated hybrid HISS are single points on HSE06's structures. A charge's periodic images are removed by this study's own solution of Komsa and Pasquarello's model for layered dielectrics. A band edge is the bulk's in the same functional, lined up by the potential in its layer. Every functional's start, top and end were solved with a search for lower electronic states. This is one step at one site of one model, and another mechanism can be lower. The energies have no vibrations, tunnelling or temperature.", "known_errors": "Against 10 measured activation energies of H₂'s reaction with dangling bonds and of the H's loss, with zero-point terms, HSE06 was 0.35 eV off on average (16% of their size). That missed our marks, but beat predicting no change between like cases. The others' mean misses were: HISS 0.36 eV (17%), r²SCAN 0.39 eV (18%). At the Si and Ge of a channel, its barriers counted from H₂ in the gas were on average 0.33 eV too low (21%), and its energies to free an H atom 0.48 eV too high (18%). Some of the measured barriers count from H₂ dissolved in the oxide, which could move that first error by 0.1 eV (6%) either way. Those are all in Si, SiGe, SiC or SiO₂, and no other material's, passivant's or step's energy was checked. This stack's HSE06 barrier for electrons from Si₀.₅Ge₀.₅ into amorphous SiO₂, as a mean over its interfaces, is 0.70 eV (23%) under one laboratory's measurement. In 162 cases drawn at random, a wider search from another seed found a top over 0.1 eV lower in r²SCAN for 11, by up to 1.05 eV (65% of its barrier). In 124 cases, VASP's r²SCAN barrier on the same structures differed by 0.01 eV on average (0.9%). A site alone was relaxed once from the clean stack's structure, with no search for lower forms. ", "notes": ["In HSE06 the end's H₂ is stretched, so it is bound to the site and not free.", "In r²SCAN another route's start, with the reactants placed otherwise, lies 0.24 eV under this one's, so the barrier from there is that much higher."], "conventions": "The reaction energy is the end's less the start's. Each is this route's own local minimum, with the reactants or the products side by side, and their lowest form can lie well under it. Atoms keep their numbers in the clean stack, but for added ones and the site's own H, which follow those, and z runs across the layers. Each near atom is given in one periodic image, so a bond may cross the cell's edge. An IAO charge is an atom's charge in our DFT code's intrinsic atomic orbitals. This thin cell's gap is wider than the bulk's, so it can hold a carrier on atoms that it would leave in a thick layer.", "bonds_in_HSE06": {"broken": ["Si7–H209", "O186–H210"], "formed": ["H209–H210"]}, "barrier_eV": {"HSE06": 0.25, "HISS": 0.34, "r²SCAN": 0.16}, "reverse_barrier_eV": {"HSE06": 0.27, "HISS": 0.33, "r²SCAN": 0.36}, "reaction_energy_eV": {"HSE06": -0.02, "HISS": 0.01, "r²SCAN": -0.21}, "eV over the neutral dangling bond alone, H₂ in the gas and a hole at the valence edge of Si₀.₅Ge₀.₅": {"start": {"HSE06": 0.58, "HISS": 0.42, "r²SCAN": 0.9}, "top": {"HSE06": 0.83, "HISS": 0.76, "r²SCAN": 1.06}, "end": {"HSE06": 0.56, "HISS": 0.43, "r²SCAN": 0.69}}, "agreement_of_the_functionals": {"spread_of_the_barrier": "0.18 eV, or 72% of HSE06's barrier", "all_give_the_reaction_energy_one_sign": false}, "paths": {"HSE06": {"distance_along_it_angstrom": [0.0, 0.32, 0.67, 1.09, 1.42, 1.73, 2.14], "uncorrected_energy_eV": [0.0, 0.04, 0.28, 0.12, 0.06, 0.06, 0.05], "lengths_angstrom": {"Si7–H209": [1.51, 1.52, 1.64, 1.8, 1.88, 1.92, 1.93], "O186–H210": [1.01, 1.03, 1.37, 1.83, 2.07, 2.15, 2.35], "H209–H210": [1.37, 1.26, 0.91, 0.8, 0.78, 0.78, 0.78]}}, "r²SCAN": {"distance_along_it_angstrom": [0.0, 0.5, 0.99, 1.56, 2.23, 2.75, 3.17], "uncorrected_energy_eV": [0.0, 0.18, 0.04, -0.02, -0.06, -0.07, -0.07], "lengths_angstrom": {"Si7–H209": [1.52, 1.64, 1.83, 2.03, 2.52, 2.76, 2.59], "O186–H210": [1.02, 1.37, 1.86, 2.14, 2.29, 2.53, 2.81], "H209–H210": [1.33, 0.91, 0.79, 0.77, 0.75, 0.75, 0.75]}}}, "hydrogen's_vibrations_in_r²SCAN": {"moving_atoms_with_all_others_held": ["H209", "H210"], "harmonic_modes_per_cm": {"start": [539, 617, 843, 1273, 1999, 2622], "top": ["368i", 428, 755, 1172, 1543, 2114], "end": [164, 192, 328, 376, 418, 4322]}, "zero_point_energy_to_add_eV": {"barrier": {"H": -0.116, "D": -0.082}, "reverse_barrier": {"H": 0.013, "D": 0.009}, "reaction_energy": {"H": -0.13, "D": -0.092}}}, "rates": {"about": "Estimates as (kT/h) exp(−barrier/kT), with any zero-point term above, and with no entropy or tunnelling. They are for atoms that already lie as at that end, so the supply of a reactant isn't in them. A barrier under 0.15 eV has none, nor has a path with no top between its ends, or an end that is held or that lies over a dip. The isotope ratio is from the harmonic partition functions of the modes above. An error of 0.1 eV is a factor of 18 at 125 °C, and of 6 at 400 °C.", "forward at 125 °C": {"log10_per_second": {"HISS": 10.1}, "rate_over_that_with_D_for_every_moving_H": 2.8}, "forward at 400 °C": {"log10_per_second": {"HISS": 11.5}, "rate_over_that_with_D_for_every_moving_H": 2.0}, "reverse at 125 °C": {"log10_per_second": {"HSE06": 9.3, "HISS": 8.6, "r²SCAN": 8.2}, "spread_in_decades": 1.1, "rate_over_that_with_D_for_every_moving_H": 1.9}, "reverse at 400 °C": {"log10_per_second": {"HSE06": 11.0, "HISS": 10.6, "r²SCAN": 10.4}, "spread_in_decades": 0.6, "rate_over_that_with_D_for_every_moving_H": 1.9}}, "electrons_in_HSE06": {"gap of Si₀.₅Ge₀.₅, eV": 0.74, "start": {"iao_charges": {"H209": -0.14, "H210": 0.4, "Si7": 0.11, "O186": -0.75}}, "top": {"iao_charges": {"H209": -0.07, "H210": 0.26, "Si7": 0.2, "O186": -0.84}}, "end": {"iao_charges": {"H209": 0.08, "H210": 0.11, "Si7": 0.22, "O186": -0.93}, "localised orbitals over the valence edge of Si₀.₅Ge₀.₅": [{"eV": 0.49, "spin": "both", "filling": 0.0, "largest_shares": {"Si7": 0.24, "Si8": 0.05, "Ge27": 0.05, "Ge24": 0.04}}]}}, "ends_in_HSE06": {"start": [{"atom": "H209", "bonds_angstrom": {"Si7": 1.51}}, {"atom": "H210", "bonds_angstrom": {"O186": 1.008}}, {"atom": "Si7", "bonds_angstrom": {"H209": 1.51, "Si16": 2.364, "Ge15": 2.388, "Si8": 2.399}, "bond_angles_degrees": [100.0, 107.6, 108.8, 109.9, 112.6, 117.4]}, {"atom": "O186", "bonds_angstrom": {"H210": 1.008, "Si128": 1.752, "Si116": 1.757}, "bond_angles_degrees": [104.1, 109.3, 144.1]}], "end": [{"atom": "H209", "bonds_angstrom": {"H210": 0.782}}, {"atom": "H210", "bonds_angstrom": {"H209": 0.782}}, {"atom": "Si7", "bonds_angstrom": {"Si16": 2.334, "Ge15": 2.384, "Si8": 2.412}, "bond_angles_degrees": [111.2, 114.1, 118.5]}, {"atom": "O186", "bonds_angstrom": {"Si128": 1.614, "Si116": 1.623}, "bond_angles_degrees": [154.2]}]}, "near_atoms_in_HSE06_angstrom": {"start": {"H210": [0.04, -0.39, -0.22], "H209": [-0.12, 0.77, 0.49], "O186": [-0.23, -1.06, -0.92], "Si7": [0.17, 0.94, 1.96], "Si128": [-1.98, -1.11, -0.81], "Si116": [1.14, -1.39, -1.97], "O175": [-2.2, -1.15, 0.77], "O146": [2.32, -0.54, -1.28], "O167": [-2.51, 0.25, -1.47], "Si16": [0.95, -0.95, 3.14], "O194": [0.68, -0.77, -3.36], "O156": [2.91, -2.07, 0.68], "O185": [1.98, 3.15, 0.27], "O159": [0.01, 1.79, -3.26], "Si139": [3.58, -1.04, -0.34], "O165": [1.39, -2.97, -1.92], "Si8": [1.8, 2.7, 1.87], "O181": [-2.44, -2.47, -1.51], "Ge15": [-1.76, 1.8, 3.07], "O170": [-1.02, 3.58, -1.5], "O184": [0.99, -3.75, 1.35], "O161": [-2.81, 3.63, 0.42], "Si4": [-3.44, 2.88, 1.74], "Ge24": [2.34, 0.37, 4.55], "Si14": [0.9, 4.4, 3.22], "Si23": [-0.49, 3.13, 4.59]}, "top, those over 0.1 Å from the start": {"H210": [0.0, 0.0, 0.0], "H209": [0.0, 0.82, 0.4], "Si116": [1.07, -1.36, -1.9]}, "end, those over 0.1 Å from the start": {"H210": [0.07, 0.77, 0.23], "H209": [-0.6, 1.12, 0.44], "O186": [-0.3, -1.16, -1.07], "Si7": [0.24, 0.98, 2.18], "O194": [0.8, -0.75, -3.4], "O181": [-2.58, -2.43, -1.51]}}, "other_routes_in_r²SCAN": ["Its top lies 0.15 eV over the given one's."], "run_times": ["r²SCAN relaxation in our DFT code (208 atoms): 57 s on 16 vCPUs (AMD EPYC).", "r²SCAN single point with a search for lower states in our DFT code, 5 runs (207 to 209 atoms): 107 to 616 s each on 16 vCPUs (AMD EPYC, Intel Xeon).", "sketches of the reaction's routes from a model of springs: 6 s on 2 vCPUs (AMD EPYC).", "searches for saddles and their ends with a learned potential, and not DFT (209 atoms): 23 s on one shared H100.", "r²SCAN single point in our DFT code, 4 runs (209 atoms): 57 to 90 s each on 16 vCPUs (AMD EPYC 9755, Intel Xeon).", "r²SCAN relaxation of a reaction's end in our DFT code, 9 runs (207 to 209 atoms): 80 to 758 s each on 16 vCPUs (AMD EPYC, Intel Xeon).", "r²SCAN elastic band in our DFT code, 2 runs (209 atoms): 714 to 759 s each on 16 vCPUs (AMD EPYC).", "HSE06 relaxation in our DFT code (208 atoms): 292 s on 16 vCPUs (AMD EPYC).", "HSE06 single point with a search for lower states in our DFT code, 2 runs (207 to 208 atoms): 30 to 31 s each on one H200.", "HSE06 relaxation of a reaction's end in our DFT code, 2 runs (209 atoms): 298 to 708 s each on 16 vCPUs (AMD EPYC, Intel Xeon).", "HSE06 elastic band in our DFT code (209 atoms): 1,887 s on 32 vCPUs (AMD EPYC).", "HSE06 single point with a search for lower states in our DFT code, 3 runs (209 atoms): 676 to 986 s each on 32 vCPUs (AMD EPYC, Intel Xeon).", "HSE06 relaxation of a reaction's end in our DFT code (207 atoms): 20 s on one H200.", "HISS single point with a search for lower states in our DFT code, 3 runs (209 atoms): 611 to 1,109 s each on 32 vCPUs (AMD EPYC, Intel Xeon).", "HISS single point with a search for lower states in our DFT code (208 atoms): 64 s on one H100.", "HISS single point with a search for lower states in our DFT code (207 atoms): 46 s on one H200.", "r²SCAN displacements of hydrogen in our DFT code, 3 runs (209 atoms): 233 to 347 s each on 16 vCPUs (AMD EPYC, Intel Xeon)."]}